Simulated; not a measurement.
{"formula": "PdCu4Si", "space_group": "C2/m", "property": "relaxed structure and formation energy", "method": {"name": "r²SCAN", "program": "dft", "known_error": "On alloys and other crystals with few anions or none in our tests, it missed measured formation enthalpies by 0.05 eV per atom and volumes by 1.5% on average. Its competing phases and elements may have used any of our builds. Put on one zero, their energies agreed within 0.13 meV per atom in nine of ten, but about one magnetic run in fifty ended in another state."}, "notes": ["A learned potential took the relaxation's first steps, and DFT finished it. No distortion of lower symmetry was looked for, except any that an order of spins or orbitals brings, so the crystal may be unstable against one.", "The hull is built from a list of measured and predicted phases of these elements, in the same method. Most of those were relaxed by a learned potential and then loosely by DFT, which in a few left the potential's cell as it was.", "In our tests the cohesive energies of 22 transition metals missed by 0.4 eV per atom on average, and a compound carries its elements' errors in proportion.", "The states at the Fermi level are averaged over about 0.1 eV.", "A label such as Cu1 counts that element's sites, in the structure's order.", "The formation energy is relative to fcc Pd (ferromagnetic in r²SCAN, unlike the real metal; the moments lower that metal by about 10 meV per Pd atom), fcc Cu and diamond Si.", "Our list of phases has no other structure of this formula, so none was compared."], "structure": {"cell": {"a": 8.303, "b": 3.867, "c": 4.994, "beta": 114.04}, "sites": [["Pd", "2a", 0, 0, 0], ["Cu", "4i", 0.3136, 0, 0.6624], ["Cu", "4i", 0.3498, 0, 0.1881], ["Si", "2c", 0, 0, 0.5]], "relaxed_in": "r²SCAN", "before_relaxation": {"source": "a calculated one from the Alexandria database", "space_group": "C2/m", "cell": {"a": 8.473, "b": 3.958, "c": 5.029, "beta": 115.84}, "sites": [["Pd", "2a", 0, 0, 0], ["Cu", "4i", 0.3117, 0, 0.6626], ["Cu", "4i", 0.3508, 0, 0.1901], ["Si", "2c", 0, 0, 0.5]]}}, "values": {"formation_energy_eV_per_atom": -0.14, "energy_above_hull_meV_per_atom": 64, "cohesive_energy_eV_per_atom": 4.2, "band_gap_eV": 0.0, "states_at_fermi_level_per_eV_per_atom": 0.33, "unenhanced_sommerfeld_coefficient_mJ_per_K2_per_mol_of_atoms": 0.77, "density_g_per_cm3": 8.82, "volume_Å3_per_atom": 12.2, "magnetic_order": "none", "dimensions_of_bonding": 3, "is_polar": false, "nearest_neighbours_Å": {"Cu–Si": 2.39, "Pd–Si": 2.5}, "neighbours": {"Pd": "2 Si at 2.50 Å and 10 Cu (4 at 2.62, 2 at 2.66 and 4 at 2.67 Å) [cuboctahedron]", "Cu1": "3 Si (1 at 2.39 and 2 at 2.80 Å), 7 Cu at 2.47 to 2.64 Å and 2 Pd at 2.62 Å [cuboctahedron]", "Cu2": "2 Si at 2.48 Å, 7 Cu at 2.51 to 2.73 Å and 3 Pd (1 at 2.66 and 2 at 2.67 Å)", "Si": "10 Cu (2 at 2.39, 4 at 2.48 and 4 at 2.80 Å) and 2 Pd at 2.50 Å [cuboctahedron]"}, "shortest_distances_of_other_pairs_Å": {"Pd–Pd": 3.87, "Si–Si": 3.87}, "lowest_mixture_of_other_formulas": [{"formula": "Cu4Si", "space_group": "P2_13", "share_of_atoms": 0.417, "formation_energy_eV_per_atom": -0.081, "structure_is_from": "our own calculations"}, {"formula": "Cu", "share_of_atoms": 0.333}, {"formula": "Pd2Si", "space_group": "P-62m", "share_of_atoms": 0.25, "formation_energy_eV_per_atom": -0.683, "structure_is_from": "the Materials Project"}], "energy_above_that_mixture_meV_per_atom": 64}, "notes_on_the_results": {"notes": ["No lower state came from starting with parallel or opposed spins."]}, "run_times": {"relaxation_and_ground_state": ["The learned potential PET-MAD, first guess at the structure, which DFT may not use (6 atoms): 11 s on 4 vCPUs (AMD EPYC).", "r²SCAN single point, 9 runs (6 atoms): from 9 s (120 k-points, spin-polarised) to 21 s (1,350 k-points) on 4 vCPUs (AMD EPYC), summing to 2.1 min.", "r²SCAN single point, 4 runs (12 atoms, spin-polarised, light settings): from 11 s (240 k-points) to 19 s (288 k-points) on 16 vCPUs (AMD EPYC), summing to 62 s.", "r²SCAN relaxation, 3 runs (6 atoms): from 14 s (540 k-points, 9 steps) to 15 s (1,350 k-points, 4 steps) on 16 vCPUs (AMD EPYC), summing to 44 s.", "r²SCAN single point with band energies (6 atoms, 560 k-points, bands at 862 k-points): 12 s on 16 vCPUs (AMD EPYC).", "Together these used 41 vCPU-minutes."]}}